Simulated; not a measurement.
{"material": "amorphous SiO₂/largely crystalline HfO₂ with an oxide layer of 50% Tm and 50% Y", "family": "dipole layers between amorphous silica and largely crystalline hafnia", "design": {"dopant": "Y", "codopant": "Tm", "share": 50}, "added_cations_1e14_per_cm2": {"Tm": 3.63, "Y": 3.63}, "method": "Learned potentials made this structure. NEP89 quenched the two films, and PET-MAD relaxed them, and then, with every mass set to 25 u, melted the middle of the stack at 5000 K, held it at 3200 K for 4.5 ps, cooled it to 1400 K in 9 ps and then to 100 K, and relaxed it. r²SCAN in our DFT code at 500 eV (PAW, Γ point, dipole correction) then relaxed it for up to 12 steps, towards 0.12 eV/Å. Atoms tagged 0 stayed where the potentials put them, and those tagged 2 moved as one body. The undoped stacks' and crystalline oxides' values were calculated beforehand in our DFT code, with the same PAW files. A threshold shift is the vacuum step of a blank, which is the same stack with a layer of HfO₂, less this stack's. The learned potential is poor for open 4f shells, so it melted Lu in place of Tm, and only the DFT relaxation tells the two apart. There Tm is trivalent, with its 4f electrons held in the core, so their levels are left out of the gap.", "check_against_measurements": "This method missed its check: for six elements, differences between mean shifts were 0.32 V off, where 0.25 was allowed and predicting no change gives 0.44. That supports a large change's direction, and not its size. The other quantities are unchecked. No measured shift was compared for Tm. Measured with Y alone, in other stacks: −0.14 V for 0.1 nm of its oxide, and −0.22 V for 0.7 nm (Zheng et al., IEEE Transactions on Electron Devices, 2022).", "limits": "There is no silicon channel, gate metal or fixed charge, and the layer was put at the interface by hand. The potentials have no explicit long-range electrostatics. PET-MAD's energies favour large dipoles more than r²SCAN's do, so it probably exaggerates differences between layers. The slab's free faces can set its gap. The melt's height is fixed by an assumed volume for each oxide, which the added thickness mostly repeats.", "note": "This is one small glass. Its step scatters from glass to glass by 0.6 to 1.2 V, depending on the layer, so only the mean of many is a prediction. A state's shares are as our DFT code divides it among the atoms, and another division would give other shares.", "caution": "Some of these results are doubtful; see the notes after them.", "zero_of_the_shifts": "The blank only adds HfO₂ to HfO₂, which should shift nothing, yet its vacuum step lies 0.26 ± 0.05 V from that of the stack with no layer, for an unknown cause. So the zero of these shifts is unsure by about that much, and those from the blank were mostly more negative than the measured ones.", "threshold_shift_of_all_cells_V": {"mean": -0.305, "standard_error": 0.077, "cells": 127, "mean_from_the_stack_with_no_layer": -0.043}, "r2SCAN": {"vacuum_step_hafnia_less_silica_eV": -1.123, "slab_gap_eV": 4.39, "highest_filled_state_shares": {"Si": 0.01, "O": 0.95, "Hf": 0.01, "Y": 0.02, "Tm": 0.02}, "lowest_empty_state_shares": {"Si": 0.0, "O": 0.52, "Hf": 0.41, "Y": 0.04, "Tm": 0.03}, "threshold_shift_V": -0.743, "largest_force_left_eV_per_angstrom": 0.073, "dopants": {"Tm": {"effective_coordination_number": 5.01, "oxygen_bond_angstrom": 2.181, "share_of_its_oxygens_on_Si": 0.21, "share_of_its_oxygens_on_Hf": 0.74}, "Y": {"effective_coordination_number": 5.76, "oxygen_bond_angstrom": 2.269, "share_of_its_oxygens_on_Si": 0.29, "share_of_its_oxygens_on_Hf": 0.76}}, "Si_O_Si_bridges": 44, "oxygens_on_one_Si": 8, "O_O_bonds": 0}, "structure_from_the_learned_potentials": {"cell_angstrom": [10.5, 10.5, 29.0], "elements": "Si O O O O Si O Si O O O O O O O O Si O O O O Si Si O Si Si Si Si O O O O O O O O O Si O O O Si Si O O O Si O Si Si Si Si O O Si O O O O O O O Si Si O O Si Si O Si O O O O O O O Hf O O O O O O Hf Hf Hf Hf Hf Hf Hf O O Hf Hf Hf Hf Hf Hf Hf Hf Hf Hf O O O O O Hf O O O Hf O O Hf O O O O O O O O O O O O O Hf O O Hf O O O O O Hf O O O O O Y O Y O Y O Tm Tm Tm O O O O Y O Tm O O O O", "tags": "00000110011001011111111110001000100000011011111001110100100101001111111022111212111212111222212111111221221221112122111222122212221122221112211211111111111111111111", "positions_angstrom": [[9.438, 1.567, 7.221], [3.667, 6.087, 7.38], [10.252, 8.343, 5.6], [7.912, 2.169, 7.374], [0.241, 3.894, 8.502], [9.666, 9.207, 11.745], [8.099, 9.61, 11.784], [0.986, 3.529, 7.128], [6.335, 0.138, 7.135], [6.88, 7.414, 12.634], [4.496, 1.528, 10.951], [3.45, 8.221, 8.903], [4.907, 9.695, 5.243], [1.144, 2.189, 10.644], [9.073, 8.654, 8.1], [4.058, 3.766, 9.339], [2.162, 5.526, 11.658], [5.695, 4.088, 10.988], [3.674, 5.882, 11.083], [6.094, 0.998, 12.887], [2.392, 7.791, 16.09], [6.94, 8.518, 11.44], [7.312, 1.839, 13.584], [1.036, 5.511, 10.46], [10.245, 4.99, 9.589], [6.342, 1.71, 7.49], [2.511, 9.424, 8.313], [1.383, 8.343, 5.804], [1.936, 6.552, 12.826], [2.467, 2.821, 7.251], [5.47, 8.047, 7.184], [5.261, 2.635, 6.674], [8.225, 2.446, 12.333], [9.355, 0.16, 6.44], [1.267, 4.969, 6.454], [10.402, 2.577, 6.365], [9.43, 6.233, 8.84], [3.481, 10.419, 5.655], [10.253, 1.352, 8.615], [1.799, 10.355, 9.409], [5.346, 6.252, 9.216], [2.72, 5.62, 6.134], [2.677, 0.542, 13.756], [9.206, 4.203, 10.556], [6.08, 2.018, 9.061], [5.612, 9.457, 11.223], [4.652, 5.094, 10.095], [7.583, 8.795, 5.855], [6.082, 9.27, 6.32], [5.097, 2.727, 10.092], [5.028, 0.31, 11.927], [8.925, 7.679, 9.375], [2.229, 6.995, 5.37], [10.418, 0.037, 11.182], [9.071, 9.065, 6.511], [2.196, 9.582, 5.085], [1.681, 1.632, 13.15], [1.453, 8.596, 7.41], [3.56, 4.339, 5.467], [7.42, 7.826, 10.01], [3.37, 10.364, 7.295], [9.934, 8.099, 10.572], [4.518, 7.212, 8.192], [3.714, 2.834, 6.154], [9.936, 8.467, 13.177], [8.341, 5.153, 12.842], [1.303, 2.806, 12.139], [9.016, 3.86, 12.141], [1.977, 9.815, 14.491], [0.598, 0.839, 9.929], [2.434, 3.964, 12.115], [3.457, 1.497, 5.224], [0.268, 9.858, 21.889], [3.773, 2.084, 22.097], [7.251, 8.651, 18.215], [7.947, 0.884, 14.7], [10.34, 0.986, 18.6], [7.271, 0.612, 23.477], [5.435, 3.436, 20.259], [7.267, 9.857, 21.89], [8.922, 3.33, 16.501], [5.569, 5.99, 20.094], [0.083, 6.047, 17.697], [5.519, 7.018, 23.908], [7.282, 4.915, 19.812], [3.771, 0.61, 23.476], [5.449, 2.137, 18.596], [7.158, 9.929, 19.772], [9.006, 7.383, 17.905], [2.019, 8.449, 22.373], [9.02, 3.202, 22.393], [9.018, 4.576, 23.862], [2.021, 1.762, 23.913], [8.571, 6.92, 14.153], [5.52, 8.448, 22.373], [0.37, 9.898, 19.767], [8.969, 2.437, 18.33], [3.823, 3.023, 15.901], [5.519, 7.311, 18.564], [3.744, 4.802, 19.749], [3.703, 10.056, 19.744], [7.269, 5.868, 23.487], [3.769, 5.869, 23.487], [5.565, 8.63, 20.219], [9.019, 7.017, 23.908], [5.518, 9.823, 23.84], [8.654, 8.066, 15.971], [2.017, 4.576, 23.862], [5.521, 3.2, 22.394], [7.065, 5.969, 14.984], [5.628, 9.312, 15.828], [5.468, 0.649, 19.973], [0.269, 5.868, 23.486], [3.982, 6.095, 18.145], [3.768, 4.608, 21.908], [0.27, 0.612, 23.476], [5.61, 2.361, 16.597], [4.594, 4.522, 14.967], [10.251, 6.113, 14.831], [0.268, 4.61, 21.906], [5.519, 4.576, 23.861], [7.27, 4.61, 21.907], [2.041, 8.664, 20.175], [0.27, 2.086, 22.097], [9.022, 9.821, 23.841], [2.018, 7.018, 23.906], [2.026, 0.645, 19.955], [3.77, 7.332, 22.091], [0.269, 7.331, 22.089], [9.02, 8.447, 22.373], [3.935, 8.712, 18.233], [8.963, 3.438, 20.202], [2.022, 3.2, 22.393], [9.021, 1.76, 23.915], [7.269, 7.331, 22.09], [7.272, 2.086, 22.098], [8.998, 6.096, 19.769], [7.107, 3.474, 18.398], [0.23, 4.938, 19.794], [5.522, 1.761, 23.915], [2.021, 9.823, 23.841], [1.958, 5.902, 19.823], [8.985, 9.127, 20.26], [3.765, 9.857, 21.888], [6.882, 4.188, 16.234], [6.736, 3.245, 14.177], [2.044, 7.352, 18.144], [3.725, 0.831, 17.987], [5.991, 5.122, 13.286], [3.587, 1.262, 14.908], [1.254, 7.751, 14.335], [7.46, 9.973, 16.192], [0.193, 4.46, 16.213], [0.088, 8.627, 18.222], [3.829, 3.419, 18.195], [0.221, 3.588, 18.327], [2.059, 3.454, 20.258], [3.658, 9.695, 16.202], [3.666, 10.37, 12.659], [1.907, 2.212, 18.512], [7.132, 6.075, 17.949], [1.882, 3.2, 16.318], [7.505, 0.86, 18.287], [0.004, 3.566, 12.748]]}, "structure_after_r2SCAN": {"cell_angstrom": [10.5, 10.5, 29.0], "elements": "Si O O O O Si O Si O O O O O O O O Si O O O O Si Si O Si Si Si Si O O O O O O O O O Si O O O Si Si O O O Si O Si Si Si Si O O Si O O O O O O O Si Si O O Si Si O Si O O O O O O O Hf O O O O O O Hf Hf Hf Hf Hf Hf Hf O O Hf Hf Hf Hf Hf Hf Hf Hf Hf Hf O O O O O Hf O O O Hf O O Hf O O O O O O O O O O O O O Hf O O Hf O O O O O Hf O O O O O Y O Y O Y O Tm Tm Tm O O O O Y O Tm O O O O", "tags": "00000110011001011111111110001000100000011011111001110100100101001111111022111212111212111222212111111221221221112122111222122212221122221112211211111111111111111111", "positions_angstrom": [[9.438, 1.567, 7.221], [3.667, 6.087, 7.38], [10.252, 8.343, 5.6], [7.912, 2.169, 7.374], [0.241, 3.894, 8.502], [9.573, 9.268, 11.681], [8.013, 9.693, 11.606], [0.986, 3.529, 7.128], [6.335, 0.138, 7.135], [6.808, 7.497, 12.536], [4.36, 1.519, 10.84], [3.45, 8.221, 8.903], [4.907, 9.695, 5.243], [1.122, 2.228, 10.608], [9.073, 8.654, 8.1], [4.033, 3.763, 9.247], [2.117, 5.54, 11.623], [5.63, 4.053, 10.936], [3.636, 5.842, 11.034], [5.978, 1.004, 12.754], [2.182, 7.836, 15.992], [6.868, 8.572, 11.321], [7.161, 1.863, 13.488], [0.988, 5.51, 10.444], [10.21, 4.979, 9.57], [6.342, 1.71, 7.49], [2.511, 9.424, 8.313], [1.383, 8.343, 5.804], [1.905, 6.604, 12.753], [2.467, 2.821, 7.251], [5.47, 8.047, 7.184], [5.261, 2.635, 6.674], [8.121, 2.447, 12.264], [9.355, 0.16, 6.44], [1.267, 4.969, 6.454], [10.402, 2.577, 6.365], [9.43, 6.233, 8.84], [3.481, 10.419, 5.655], [10.253, 1.352, 8.615], [1.803, 10.365, 9.408], [5.343, 6.243, 9.207], [2.72, 5.62, 6.134], [2.556, 0.554, 13.65], [9.137, 4.188, 10.49], [6.072, 1.998, 9.058], [5.511, 9.467, 11.096], [4.615, 5.074, 10.034], [7.583, 8.795, 5.855], [6.082, 9.27, 6.32], [5.036, 2.71, 10.032], [4.906, 0.305, 11.814], [8.902, 7.672, 9.357], [2.229, 6.995, 5.37], [10.398, 0.068, 11.165], [9.071, 9.065, 6.511], [2.196, 9.582, 5.085], [1.547, 1.659, 13.102], [1.453, 8.596, 7.41], [3.56, 4.339, 5.467], [7.377, 7.817, 9.936], [3.37, 10.364, 7.295], [9.885, 8.125, 10.556], [4.518, 7.212, 8.192], [3.714, 2.834, 6.154], [9.761, 8.535, 13.122], [8.182, 5.153, 12.736], [1.203, 2.847, 12.105], [8.893, 3.867, 12.068], [1.822, 9.836, 14.361], [0.6, 0.853, 9.919], [2.348, 3.993, 12.138], [3.457, 1.497, 5.224], [-0.032, 9.944, 21.738], [3.473, 2.17, 21.946], [7.014, 8.671, 18.093], [7.773, 0.909, 14.616], [10.056, 1.017, 18.431], [6.971, 0.698, 23.327], [5.141, 3.497, 20.111], [6.967, 9.944, 21.74], [8.656, 3.367, 16.358], [5.29, 6.051, 19.935], [-0.184, 6.066, 17.543], [5.219, 7.105, 23.758], [7.001, 4.973, 19.661], [3.471, 0.696, 23.326], [5.181, 2.179, 18.471], [6.872, 9.965, 19.631], [8.745, 7.383, 17.767], [1.72, 8.535, 22.223], [8.72, 3.288, 22.242], [8.718, 4.662, 23.712], [1.721, 1.848, 23.762], [8.379, 6.959, 14.028], [5.22, 8.535, 22.222], [0.076, 9.944, 19.619], [8.7, 2.485, 18.183], [3.601, 3.056, 15.776], [5.24, 7.359, 18.4], [3.46, 4.852, 19.592], [3.418, 10.108, 19.603], [6.969, 5.954, 23.337], [3.469, 5.955, 23.337], [5.282, 8.68, 20.066], [8.719, 7.104, 23.758], [5.218, 9.909, 23.69], [8.421, 8.073, 15.838], [1.718, 4.662, 23.711], [5.221, 3.286, 22.243], [6.878, 5.984, 14.847], [5.422, 9.286, 15.789], [5.188, 0.696, 19.837], [-0.031, 5.954, 23.336], [3.699, 6.134, 18.0], [3.468, 4.694, 21.758], [-0.03, 0.698, 23.326], [5.371, 2.395, 16.472], [4.407, 4.552, 14.862], [10.073, 6.151, 14.672], [-0.031, 4.696, 21.756], [5.219, 4.663, 23.711], [6.97, 4.696, 21.756], [1.74, 8.717, 20.028], [-0.03, 2.173, 21.947], [8.722, 9.907, 23.691], [1.718, 7.104, 23.756], [1.736, 0.687, 19.801], [3.47, 7.418, 21.941], [-0.031, 7.418, 21.939], [8.72, 8.533, 22.223], [3.653, 8.746, 18.116], [8.694, 3.487, 20.053], [1.722, 3.287, 22.243], [8.721, 1.847, 23.764], [6.969, 7.417, 21.94], [6.972, 2.172, 21.948], [8.724, 6.134, 19.618], [6.84, 3.507, 18.275], [-0.037, 4.965, 19.636], [5.223, 1.847, 23.765], [1.721, 9.909, 23.691], [1.675, 5.948, 19.678], [8.697, 9.184, 20.13], [3.465, 9.943, 21.738], [6.626, 4.231, 16.116], [6.545, 3.259, 14.052], [1.758, 7.401, 18.022], [3.463, 0.869, 17.854], [5.811, 5.137, 13.185], [3.46, 1.267, 14.803], [1.075, 7.777, 14.231], [7.258, 9.99, 16.114], [-0.047, 4.462, 16.038], [-0.208, 8.656, 18.09], [3.56, 3.462, 18.029], [-0.049, 3.62, 18.155], [1.763, 3.506, 20.096], [3.446, 9.718, 16.1], [3.544, 10.378, 12.553], [1.627, 2.234, 18.343], [6.855, 6.098, 17.792], [1.638, 3.18, 16.144], [7.235, 0.897, 18.158], [-0.112, 3.598, 12.689]]}, "notes_on_the_results": {"known_limit": "Where our DFT code holds a lanthanide's 4f shell in the core, it uses pslibrary's PAW files with an added f projector. That projector was set by agreement with VASP, so a repeat in VASP isn't wholly independent. "}, "run_times": ["melt and quench of 2 cells with the learned potential PET-MAD, 64 runs (164 atoms): 2,358 to 5,002 s each on 4 vCPUs (AMD EPYC, Intel Xeon).", "r²SCAN relaxation in our DFT code, 128 runs (164 atoms): 153 to 1,364 s each on 16 vCPUs (AMD EPYC, Intel Xeon).", "HSE06 single point in our DFT code, 4 runs (164 atoms): 832 to 1,126 s each on 16 vCPUs (AMD EPYC, Intel Xeon)."]}